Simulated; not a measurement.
{"formula": "Ag25Bi3O18", "space_group": "P-3", "property": "effective masses", "method": {"name": "r²SCAN without spin–orbit coupling or phonons, as the bare bands' conductivity masses, averaged over each edge's carriers at 300 K", "program": "The DFT code and BoltzTraP2 26.3.1"}, "notes": ["A carrier's mass is the harmonic mean over directions.", "The distance to the next band is the least at one k-point, among the states within 0.1 eV of the edge.", "The remaining notes are on the crystal's structure and ground state.", "r²SCAN puts Cu's and Ag's filled d levels too high, so such a compound's gap is typically 0.8 to 1.5 eV too narrow, and can close."], "caution": "Some of these results are doubtful; see the notes after them.", "values": {"electron_mass_mₑ": 0.66, "electron_masses_by_direction_mₑ": {"in the ab plane": 0.62, "along c": 0.76}, "electron_density_of_states_mass_mₑ": 0.96, "effective_density_of_conduction_states_at_300_K_per_cm3": 2.4e+19, "conduction_bottom_at": "K", "distance_to_the_next_conduction_band_eV": 1.48, "hole_mass_mₑ": 8.4, "hole_masses_by_direction_mₑ": {"in the ab plane": 8.7, "along c": 7.8}, "hole_density_of_states_mass_mₑ": 7.6, "effective_density_of_valence_states_at_300_K_per_cm3": 5.2e+20, "valence_top_at": "Γ", "distance_to_the_next_valence_band_eV": 0.0}, "structure": {"cell": {"a": 11.59, "c": 6.276}, "sites": [["Ag", "1a", 0, 0, 0], ["Ag", "3e", 0.5, 0, 0], ["Ag", "3f", 0.5, 0, 0.5], ["Ag", "6g", 0.0186, 0.2676, 0.1551], ["Ag", "6g", 0.0501, 0.7439, 0.3382], ["Ag", "6g", 0.234, 0.4831, 0.7465], ["Bi", "1b", 0, 0, 0.5], ["Bi", "2d", "1/3", "2/3", 0.2315], ["O", "6g", 0.0756, 0.1715, 0.7032], ["O", "6g", 0.1564, 0.4646, 0.0556], ["O", "6g", 0.1835, 0.6742, 0.4451]], "relaxed_in": "r²SCAN", "starting_structure": "a measured one from the Crystallography Open Database"}, "ground_state": {"method": "r²SCAN", "program": "dft", "energy_above_hull_meV_per_atom": 0, "magnetic_order": "none"}, "notes_on_the_results": {"notes": ["The gap of these bands, 0.39 eV, is well under HSE06's with spin–orbit coupling, 1.09, so their edges may be other states than the real ones, or have other shapes.", "A check of the slopes at some points suggests that the interpolation makes the holes about 9% too heavy.", "The remaining notes are on the crystal's structure and ground state.", "The ground state's band edges weren't searched for again with spin–orbit coupling, so its gap with that may be too wide."], "on_the_method": {"known_error": "We have no test on bands as narrow as its holes', whose masses depend strongly on the functional, and whose real carriers often hop as small polarons."}}, "run_times": {"this_property": ["r²SCAN single point with band energies, 8 runs (46 atoms, 36 k-points): from 18 s (bands at 1 k-point) to 2.8 min (bands at 249 k-points) on 16 vCPUs (AMD EPYC), summing to 14 min.", "BoltzTraP2, band interpolation and Boltzmann transport (46 atoms, 13 bands, 391 irreducible k-points): 5 s on 4 vCPUs (AMD EPYC).", "Together these used 3.7 vCPU-hours."]}}